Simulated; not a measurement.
{"property": "formation energy and charge levels of a defect in a 2D semiconductor or insulator", "host": "monolayer HfSe₂ (1T)", "formula": "HfSe2", "defect": "Pd on a site of Se", "symbol": "Pd_Se", "series": ["Atoms on a site of Se, in monolayer HfSe₂, with what is put in changing", "Monolayers with Pd on the site of an anion, with the host changing"], "method": "Plane-wave PAW DFT in our DFT code, on a free-standing monolayer that repeats only in its plane, with no symmetry and no vibrations. r²SCAN+rVV10 made 57 rough relaxations in a cell of 36 sites at one k-point, from different sites, remade bonds, random moves and net spins, and from the lowest neutral shapes among 120 relaxations in a learned potential. The search had no starts from the learned potential PET-MAD. In 3,051 other cases its starts gave a neutral form over 0.1 eV (4% of a typical gap) below the other first starts' in 1.0%, and such a form of another defect in 2.4%. That test covered only neutral states. r²SCAN+rVV10 relaxed the lowest few at each charge in the main cell of 108 sites at Γ, and HSE06, which has no dispersion here, relaxed the lowest few of those, and each charge's shape at the next. r²SCAN+rVV10 also tried HSE06's lowest. rev-vdW-DF2 relaxed only r²SCAN+rVV10's lowest, or failing that HSE06's. Each of these three functionals has its own lattice, which is held. Forces were brought under 0.025 eV/Å. The charges from −2 to +2 were tried. The screened hybrid is a single point on HSE06's structure. It is r²SCAN with a share of exact exchange that follows the sheet's calculated screening, from 8% at short range to 100% at long range. Spin–orbit coupling is only in the values that name it, which are single points with any moment along the normal. Each listed charge's lowest state in the main cell was tested by our DFT code's search for lower electronic states. A charged cell is corrected to a lone defect by our own form of the dielectric-slab correction (after Komsa and others, Phys. Rev. X 4, 031044), with r²SCAN+rVV10's static polarisabilities and the far atoms' potentials.", "lab_check_and_known_error": "This kind missed its lab check for levels, sites and ionisation energies, and passed it for the type of doping. The levels were measured by tunnelling in Mo and W dichalcogenides on substrates, while these sheets are free, and are themselves uncertain by 0.1 to 0.35 eV. With spin–orbit shifts added, HSE06's one-electron levels missed 21 measured depths by 0.30 eV on average (14% of the gap, against a mark of 10%), mostly by being shallower, and ordered 87% of clearly different pairs rightly. Its charge transition levels missed 12 by 0.29 eV (15%), the screened hybrid's by 0.27 (14%), and both ordered only 55% rightly. HSE06 had the measured type of doping in 24 of 26 cases, and the site, shape or spin in 10 of 14, some of them measured on thicker crystals, and two hosts' ionisation energies missed by 3% on average. Before doubtful measurements were set aside those were 25 of 29, 10 of 15 and, for three hosts, 6%. No formation energy was checked against a measurement. In r²SCAN+rVV10, and mostly in Mo and W dichalcogenides, a cell about twice as large moved formation energies and levels by 0.02 eV on average (under 1% of the mean energy or gap), though a shallow carrier's can move by 0.2. In that functional VASP repeated 49 formation energies to 0.02 eV on average (0.7% of their mean size), and 99 levels to under 0.01 eV (0.3% of the gap). In 59 cases from across this kind, a search with three times the starts found an HSE06 state that was over 0.1 eV lower (4% of a typical gap) at 10 of 195 charges, by up to 0.85 eV, though at none in a Mo or W dichalcogenide.", "definitions": "A defect counts as named while its guests stay near their sites and no other atom leaves its own by most of a bond. Other defects of the same atoms, such as swaps, weren't searched in full. Charge transition levels are thermodynamic, between the lowest shapes and spins found at each charge, and include the weakly screened energy of charging a sheet in vacuum. Of the band gaps, only the screened hybrid's and G₀W₀'s have that energy too, so a level just beyond another method's edge (a negative depth) can be inside a free sheet's gap. The screened hybrid's depths can be a few tenths of an eV too large, as its gap is mostly wider than G₀W₀'s and lacks spin–orbit coupling. A substrate or a dielectric would narrow the gap, and make donors and acceptors shallower. A carrier spreads over the cell if its mean weight on the outer half of the atoms is over 60% of that on all. A charge that is only such a carrier isn't counted, and a method that doesn't hold a charge has no value for its levels. A defect that is positive at mid-gap acts as a donor, and one that is negative as an acceptor, while a neutral one may still be a deep trap. There two charges are given where a level lies within 0.1 eV, and a neutral defect's spread carrier counts as given up. The screening length is 2π times the in-plane polarisability. One-electron levels are Kohn–Sham eigenvalues above that method's valence band, aligned by the far atoms with no charge correction. They're among the ten bands on either side of the last filled one, less those that spread over the cell. Without spin or spin–orbit coupling each holds two electrons. HSE06's solid reservoirs have r²SCAN+rVV10's cells, which are scaled to its own minimum unless they hold layers, chains or molecules. In a limit that is rich in one of the host's elements, the monolayer sets the other's, and no further compound is considered. A method in which the monolayer is unstable against its elements has no such limits. Heights count from the bent sheet, and nearest atoms are in Å from the defect's middle, with z along the normal. Moments are Hirshfeld's. A small v is a vacancy.", "notes": ["HSE06 suits metals poorly, so its formation energies that rest on metallic Pd are less sure, though the levels don't rest on that. In HSE06, r²SCAN+rVV10 and rev-vdW-DF2 that metal has a cohesion of about 3.0, 4.4 and 4.0 eV an atom.", "At the charge -1, r²SCAN+rVV10 didn't hold a further electron at the defect.", "At the charge -2, r²SCAN+rVV10 didn't hold a further electron at the defect."], "host_values": {"lattice_constants_Å": {"HSE06": [3.771], "r²SCAN+rVV10": [3.755], "rev-vdW-DF2": [3.75]}, "bonds_in_HSE06_Å": {"Hf–Se": [2.68]}, "band_gap_eV": {"HSE06": 1.36, "screened hybrid": 2.06, "r²SCAN+rVV10": 0.95, "rev-vdW-DF2": 0.57, "r²SCAN+rVV10 with spin–orbit coupling": 0.78, "G₀W₀ from r²SCAN, on HSE06's structure": 2.03}, "valence_band_from_the_vacuum_eV": {"HSE06": -6.14, "screened hybrid": -6.49, "r²SCAN+rVV10": -5.9, "rev-vdW-DF2": -5.69, "r²SCAN+rVV10 with spin–orbit coupling": -5.71}, "static_screening_length_in_r²SCAN+rVV10_Å": 133.8, "formation_energy_eV_per_formula_unit": {"HSE06": -4.65, "r²SCAN+rVV10": -4.4, "rev-vdW-DF2": -3.82}}, "formation_energy_when_neutral_eV": {"caution": "Some of these results are doubtful; see the notes after them.", "from fcc Pd and solid Se (P3_121)": {"HSE06": 2.27, "r²SCAN+rVV10": 2.63, "rev-vdW-DF2": 2.19}, "on the two limits": "They are lower bounds, since a guest's own compounds with the host's elements may form first, which can raise them by several eV.", "Hf-rich, with Pd from fcc Pd": {"HSE06": -0.05, "r²SCAN+rVV10": 0.43, "rev-vdW-DF2": 0.28}, "Se-rich, with Pd from fcc Pd": {"HSE06": 2.27, "r²SCAN+rVV10": 2.63, "rev-vdW-DF2": 2.19}, "notes_on_the_results": {"caution": ["The defect overlaps its images, so this value depends on the cell's size. In r²SCAN+rVV10 it moves by +0.15 eV from Γ to the zone's boundary."]}}, "charge_with_the_Fermi_level_at_mid_gap": {"HSE06": "0", "screened hybrid": "0", "r²SCAN+rVV10": "0", "rev-vdW-DF2": "0"}, "charges_stable_within_the_gap": {"HSE06": [2, 0], "screened hybrid": [2, 0]}, "charge_transition_levels": [{"transition": "(+2/+1)", "caution": "Some of these results are doubtful; see the notes after them.", "from_the_vacuum_eV": {"HSE06": -5.74, "screened hybrid": -5.86}, "above_the_valence_band_eV": {"HSE06": 0.4, "screened hybrid": 0.63}, "below_the_conduction_band_eV": {"HSE06": 0.96, "screened hybrid": 1.42}, "notes_on_the_results": {"caution": ["At the charge +2 the same atoms were 0.3 eV lower as another defect, in HSE06, which isn't counted. In HSE06 the charge +1 is never the lowest (negative U)."]}}, {"transition": "(+1/0)", "from_the_vacuum_eV": {"HSE06": -6.15, "screened hybrid": -6.25}, "above_the_valence_band_eV": {"HSE06": -0.01, "screened hybrid": 0.25}, "below_the_conduction_band_eV": {"HSE06": 1.37, "screened hybrid": 1.81}, "notes_on_the_results": {"caution": ["In HSE06 the charge +1 is never the lowest (negative U)."]}}, {"transition": "(+2/0)", "caution": "Some of these results are doubtful; see the notes after them.", "from_the_vacuum_eV": {"HSE06": -5.94, "screened hybrid": -6.05, "r²SCAN+rVV10": -6.09, "rev-vdW-DF2": -6.09, "r²SCAN+rVV10 with spin–orbit coupling": -6.08}, "above_the_valence_band_eV": {"HSE06": 0.19, "screened hybrid": 0.44, "r²SCAN+rVV10": -0.19, "rev-vdW-DF2": -0.4, "r²SCAN+rVV10 with spin–orbit coupling": -0.36}, "below_the_conduction_band_eV": {"HSE06": 1.17, "screened hybrid": 1.62, "r²SCAN+rVV10": 1.15, "rev-vdW-DF2": 0.97, "r²SCAN+rVV10 with spin–orbit coupling": 1.15}, "notes_on_the_results": {"caution": ["At the charge +2 the same atoms were 0.3 eV lower as another defect, in HSE06, which isn't counted."]}}], "agreement_of_the_methods": "HSE06, r²SCAN+rVV10 and rev-vdW-DF2 agree on the sign of the formation energy from the elements, and span 0.44 eV, or 17% of the largest. HSE06, screened hybrid, r²SCAN+rVV10 and rev-vdW-DF2 agree on its charge at mid-gap. From the vacuum, the 2 functionals' (+2/+1) levels span 0.12 eV, or 9% of HSE06's gap. From the vacuum, the 2 functionals' (+1/0) levels span 0.10 eV, or 7% of HSE06's gap. From the vacuum, the 4 functionals' (+2/0) levels span 0.15 eV, or 11% of HSE06's gap.", "states": [{"charge": 2, "method": "HSE06", "net_spin_μB": 0, "structure": "One Pd lies 1.18 Å from the sheet's middle plane, with 3 Se at 2.56 and 2.59 (×2) Å and 3 Hf at 2.71 (×2) and 2.88 Å. A site of Se is empty, and around it Hf–Hf is 4.28 (×2) and 4.54 Å, against 3.77 Å in the perfect sheet.", "Bader_charges_e": ["Pd -0.31"], "one_electron_levels_in_the_gap_eV": {"HSE06": [], "r²SCAN+rVV10 with spin–orbit coupling": []}, "charge_correction_eV": 1.79, "nearest_atoms": ["Pd 0.73 -0.42 1.10", "Se 1.08 -0.62 -1.43", "Se 1.03 -2.96 1.54", "Se 3.08 0.59 1.54", "Hf -0.85 -2.13 -0.28", "Hf 1.42 1.80 -0.28", "Hf 3.06 -1.76 0.08", "Hf -2.86 1.65 -0.38", "Se -2.59 3.58 1.38", "Se -4.39 0.45 1.38", "Se 1.17 3.70 1.43", "Se -2.62 -2.87 1.43", "Se -0.70 2.57 -1.64", "Se -2.58 -0.68 -1.64"]}, {"charge": 1, "method": "HSE06", "net_spin_μB": 1, "structure": "One Pd lies 0.12 Å inwards from a site of Se, with 3 Hf at 2.76 Å. The sheet bends by 0.2 Å across the cell.", "largest_moments_μB": ["Pd 0.25", "Hf 0.10", "Hf 0.10", "Hf 0.10"], "Bader_charges_e": ["Pd -0.52"], "one_electron_levels_in_the_gap_eV": {"HSE06": ["0.56: down, empty, 35% on Se, 34% on Pd, 31% on Hf"]}, "charge_correction_eV": 0.45, "nearest_atoms": ["Pd 0.00 0.00 1.24", "Hf 0.00 -2.25 -0.36", "Hf 1.95 1.13 -0.36", "Hf -1.96 1.13 -0.36", "Se 3.64 0.01 1.37", "Se 1.81 -3.16 1.37", "Se 1.83 3.15 1.37", "Se -1.81 -3.16 1.37", "Se -3.64 0.02 1.37", "Se -1.84 3.15 1.37", "Se -0.01 2.22 -1.81", "Se 1.91 -1.11 -1.82", "Se -1.92 -1.10 -1.81"]}, {"charge": 0, "method": "HSE06", "net_spin_μB": 0, "structure": "One Pd lies on a site of Se, with 3 Hf at 2.68 Å. The sheet bends by 0.1 Å across the cell.", "Bader_charges_e": ["Pd -0.87"], "one_electron_levels_in_the_gap_eV": {"HSE06": [], "r²SCAN+rVV10 with spin–orbit coupling": []}, "nearest_atoms": ["Pd 0.00 0.00 1.40", "Hf 0.00 -2.12 -0.22", "Hf -1.85 1.07 -0.21", "Hf 1.84 1.07 -0.22", "Se 1.84 -3.18 1.43", "Se -1.84 -3.18 1.44", "Se 3.68 0.00 1.44", "Se -1.84 3.19 1.44", "Se 1.84 3.19 1.44", "Se -3.68 0.00 1.44", "Se 1.92 -1.10 -1.76", "Se 0.00 2.23 -1.75", "Se -1.93 -1.10 -1.76"]}], "run_times": ["r²SCAN+rVV10 single point in our DFT code (36 atoms): 17 s on 4 vCPUs (AMD EPYC).", "r²SCAN+rVV10 rough relaxations of the search, up to eight in turn, in our DFT code, 13 runs (36 atoms): 35 to 804 s each on 4 vCPUs (AMD EPYC 9755).", "relaxations with a learned potential, and not DFT (36 atoms): 5 s on one shared H100.", "r²SCAN+rVV10 single point in our DFT code, 4 runs (108 atoms): 53 to 166 s each on 16 vCPUs (AMD EPYC, AMD EPYC 9755).", "r²SCAN+rVV10 relaxation in our DFT code, 7 runs (108 atoms): 212 to 666 s each on 16 vCPUs (AMD EPYC 9755).", "HSE06 single point in our DFT code (108 atoms): 14 s on one H200.", "HSE06 relaxation in our DFT code, 5 runs (108 atoms): 14 to 51 s each on one H100.", "HSE06 search for a lower electronic state in our DFT code, 3 runs (108 atoms): 50 to 72 s each on one H100.", "r²SCAN+rVV10 search for a lower electronic state in our DFT code, 2 runs (108 atoms): 646 to 1,461 s each on 16 vCPUs (AMD EPYC 9755).", "screened hybrid single point in our DFT code (108 atoms): 35 s on one H200.", "screened hybrid single point with a search for a lower electronic state in our DFT code, 3 runs (108 atoms): 69 to 143 s each on one H100.", "rev-vdW-DF2 single point in our DFT code (108 atoms): 38 s on 16 vCPUs (AMD EPYC).", "rev-vdW-DF2 relaxation with a search for a lower electronic state in our DFT code, 3 runs (108 atoms): 191 to 588 s each on 16 vCPUs (AMD EPYC 9755).", "r²SCAN+rVV10 spin–orbit single point in our DFT code (108 atoms): 21 s on one H100.", "r²SCAN+rVV10 spin–orbit single point with a search for a lower electronic state in our DFT code, 2 runs (108 atoms): 28 to 29 s each on one H100."]}